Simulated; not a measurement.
{"formula": "K2HAsO4·6H2O", "space_group": "Cc", "property": "relaxed structure and formation energy", "method": {"name": "r²SCAN", "program": "dft", "known_error": "On oxides and halides in our tests, it missed measured formation enthalpies by 0.07 eV per atom and volumes by 1% on average. Its competing phases and elements may have used one too. Put on one zero, their energies agreed within 0.13 meV per atom in nine of ten, but about one magnetic run in fifty ended in another state."}, "notes": ["A learned potential took the relaxation's first steps, and DFT finished it. No distortion of lower symmetry was looked for, except any that an order of spins or orbitals brings, so the crystal may be unstable against one.", "The hull is built from a list of measured and predicted phases of these elements, in the same method. Most of those were relaxed by a learned potential and then loosely by DFT, which in a few left the potential's cell as it was.", "The formation energy leaves out zero-point energy, which matters with so much hydrogen.", "A label such as K1 counts that element's sites, in the structure's order.", "The formation energy is relative to bcc K, H₂ molecules, black As (not its usual form) and O₂ molecules.", "Our list of phases has no other structure of this formula, so none was compared.", "The gap in r²SCAN is typically 20 to 30% too narrow, by our tests."], "values": {"formation_energy_eV_per_atom": -1.257, "energy_above_hull_meV_per_atom": 0, "cohesive_energy_eV_per_atom": 3.69, "band_gap_eV": 5.06, "gap_is_direct": false, "least_direct_gap_eV": 5.13, "density_g_per_cm3": 2.0, "volume_Å3_per_atom": 10.4, "magnetic_order": "none", "dimensions_of_bonding": 3, "is_polar": true, "nearest_neighbours_Å": {"H–O": 0.98, "As–O": 1.67, "K–O": 2.66}, "neighbours": {"K1": "7 O at 2.71 to 3.22 Å [1 more O at 3.59 Å]", "K2": "6 O at 2.66 to 2.97 Å [distorted KO₆ trigonal prism; 1 more O at 3.47 Å]", "H1, H2, H3, H5, H8, H9 and H13": "1 O at 0.98 Å, facing 1 O at 1.77 to 1.91 Å (O–H···O 161 to 175°)", "H4, H6, H7, H10, H11 and H12": "1 O at 0.98 to 1.00 Å, facing 1 O at 1.66 to 1.75 Å (O–H···O 165 to 175°)", "As": "4 O at 1.67 to 1.76 Å [AsO₄ tetrahedron, angles 103 to 115°]", "O1": "1 As at 1.69 Å", "O2, O6 and O10": "2 H at 0.98 to 0.99 Å (103 to 108° apart) and 2 K at 2.68 to 2.87 Å (K–O–K 90 to 111°)", "O3": "1 H at 1.66 Å (bonded to another atom), 1 As at 1.68 Å and 1 K at 3.22 Å", "O4": "1 As at 1.67 Å and 1 K at 2.66 Å", "O5, O7 and O8": "2 H at 0.98 to 0.99 Å (104 to 108° apart) and 1 K at 2.74 to 2.88 Å", "O9": "1 H at 1.00 Å, 1 As at 1.76 Å and 2 K at 2.94 and 2.97 Å"}, "lowest_mixture_of_other_formulas": [{"formula": "K3AsO4·7H2O", "space_group": "P2_1", "share_of_atoms": 0.558, "formation_energy_eV_per_atom": -1.302, "structure_is_by_analogy": true}, {"formula": "H2O", "space_group": "Cmc2_1", "share_of_atoms": 0.288, "formation_energy_eV_per_atom": -1.045, "structure_is_from": "the Materials Project"}, {"formula": "KH2AsO4", "space_group": "Fdd2", "share_of_atoms": 0.154, "formation_energy_eV_per_atom": -1.471, "structure_is_from": "the Materials Project"}], "energy_above_that_mixture_meV_per_atom": -3}, "structure": {"cell": {"a": 9.191, "b": 9.359, "c": 12.602, "beta": 94.16}, "sites": [["K", "4a", 0, 0.1312, 0], ["K", "4a", 0.1235, 0.2521, 0.7133], ["H", "4a", 0.0234, 0.0426, 0.2749], ["H", "4a", 0.0865, 0.2119, 0.4627], ["H", "4a", 0.158, 0.4565, 0.4626], ["H", "4a", 0.2085, 0.4835, 0.0776], ["H", "4a", 0.2255, 0.1249, 0.4848], ["H", "4a", 0.2642, 0.3293, 0.9481], ["H", "4a", 0.2855, 0.1393, 0.1616], ["H", "4a", 0.3038, 0.1367, 0.3339], ["H", "4a", 0.3362, 0.143, 0.0469], ["H", "4a", 0.3594, 0.2079, 0.8979], ["H", "4a", 0.3678, 0.4692, 0.2637], ["H", "4a", 0.3983, 0.0633, 0.64], ["H", "4a", 0.4267, 0.0346, 0.3831], ["As", "4a", 0.0802, 0.339, 0.2497], ["O", "4a", 0.026, 0.3651, 0.3735], ["O", "4a", 0.1303, 0.141, 0.5121], ["O", "4a", 0.1486, 0.1741, 0.237], ["O", "4a", 0.1866, 0.4701, 0.2107], ["O", "4a", 0.2373, 0.4944, 0.004], ["O", "4a", 0.2632, 0.2288, 0.9241], ["O", "4a", 0.3665, 0.1093, 0.1187], ["O", "4a", 0.3804, 0.1277, 0.3917], ["O", "4a", 0.4214, 0.1637, 0.6629], ["O", "4a", 0.4681, 0.4586, 0.295]], "relaxed_in": "r²SCAN", "before_relaxation": {"source": "a calculated one from the Materials Project", "space_group": "Cc", "cell": {"a": 9.348, "b": 9.529, "c": 12.866, "beta": 92.74}, "sites": [["K", "4a", 0, 0.1312, 0], ["K", "4a", 0.1207, 0.2611, 0.7152], ["H", "4a", 0.0289, 0.0371, 0.277], ["H", "4a", 0.0836, 0.2076, 0.4651], ["H", "4a", 0.1639, 0.453, 0.4711], ["H", "4a", 0.2118, 0.4817, 0.0832], ["H", "4a", 0.2216, 0.1241, 0.4925], ["H", "4a", 0.2632, 0.3295, 0.9505], ["H", "4a", 0.2858, 0.1388, 0.1675], ["H", "4a", 0.309, 0.1398, 0.3398], ["H", "4a", 0.3441, 0.1417, 0.0548], ["H", "4a", 0.3539, 0.2058, 0.8995], ["H", "4a", 0.3746, 0.4628, 0.2668], ["H", "4a", 0.4025, 0.0698, 0.6472], ["H", "4a", 0.4302, 0.0383, 0.3875], ["As", "4a", 0.0828, 0.3346, 0.2555], ["O", "4a", 0.0243, 0.3627, 0.3787], ["O", "4a", 0.125, 0.1405, 0.5171], ["O", "4a", 0.1529, 0.1695, 0.2453], ["O", "4a", 0.1916, 0.4639, 0.2139], ["O", "4a", 0.2408, 0.4955, 0.0096], ["O", "4a", 0.2588, 0.23, 0.9264], ["O", "4a", 0.3686, 0.1075, 0.1257], ["O", "4a", 0.3837, 0.1305, 0.3967], ["O", "4a", 0.4262, 0.1694, 0.6686], ["O", "4a", 0.4739, 0.4526, 0.2962]]}}, "notes_on_the_results": {"notes": ["The relaxed crystal is itself among the listed phases, one from the Materials Project, and the Materials Project or the COD lists a sample in its space group.", "No moments survive from a start with parallel spins.", "The band gap is indirect, from the zone-boundary point k = (0, 1, 0) to Γ. The least direct gap lies at Γ. Here k is in the reciprocal axes of the conventional cell."]}, "run_times": {"relaxation_and_ground_state": ["The learned potential PET-MAD, first guess at the structure, which DFT may not use (52 atoms): 23 s on 4 vCPUs (AMD EPYC).", "r²SCAN single point, 2 runs (52 atoms): 18 s (18 k-points, spin-polarised) and 26 s (72 k-points) on 16 vCPUs (AMD EPYC).", "r²SCAN relaxation (52 atoms, 18 k-points, 6 steps): 23 s on 16 vCPUs (AMD EPYC).", "r²SCAN single point with band energies, 2 runs (52 atoms, 18 k-points): 23 s (bands at 21 k-points) and 33 s (bands at 50 k-points) on 16 vCPUs (AMD EPYC).", "Together these used 34 vCPU-minutes."]}}